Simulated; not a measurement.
{"formula": "Li4P2S6", "space_group": "P-3m1", "property": "point defect", "of": {"defect": "S vacancy", "site": ["S", "6i", 0.4416, 0.5584, 0.7534]}, "method": {"name": "r²SCAN supercell at one k-point, searched from several starting structures in PBEsol, corrected for its size, and set against HSE06's band edges", "program": "VASP 6.6.1, with our DFT code for the band edges and the permittivity, and pydefect 0.10.1 for the correction", "known_error": "Seven anion vacancies' levels were 0.6 eV from measured ones on average; formation energies were 0.5 eV off for Schottky and Frenkel pairs, nearly all in halides, and a like calculation of neutral oxygen vacancies was 0.8 eV off."}, "notes": ["The remaining notes are on the crystal's structure and ground state.", "The gap in r²SCAN is typically 20 to 30% too narrow, by our tests."], "caution": "Some of these results are doubtful; see the notes after them.", "values": {"host_band_gap_eV": 3.72, "stable_charges": [2, 1, 0], "further_charges_may_be_stable": true, "transition_levels": [{"charges": "+2/+1", "above_valence_band_eV": 0.21, "below_conduction_band_eV": 3.51}, {"charges": "+1/0", "above_valence_band_eV": 0.62, "below_conduction_band_eV": 3.1}], "formation_energy_with_fermi_level_at_valence_band_top_eV": {"+2": -0.26, "+1": -0.05, "0": 0.56}, "formation_energy_with_fermi_level_in_mid_gap_eV": 0.56, "growth_for_these_energies": {"favours_the_defect": "most", "chemical_potentials_from_elements_at_0_K_eV": {"S": -0.81}, "in_equilibrium_with": ["elemental P", "solid Li₂S from the Materials Project"]}, "opposite_growth": {"chemical_potentials_from_elements_at_0_K_eV": {"S": 0.0}, "in_equilibrium_with": ["elemental S"], "adds_to_formation_energy_eV": 0.81}, "unpaired_electrons": {"+2": 0, "+1": 1, "0": 0}, "capture_of_a_carrier": {"charge_before": 1, "captures": "electron", "zero_phonon_line_eV": 3.11, "relaxation_energy_eV": 0.94, "mean_phonon_energy_meV": 46, "huang_rhys_factor": 20.4, "classical_barrier_to_nonradiative_capture_eV": 1.26, "emission_peak_if_radiative_eV": 2.17, "emission_width_at_300_K_eV": 0.58}}, "structure": {"cell": {"a": 10.541, "c": 6.608}, "sites": [["Li", "6g", 0.3331, 0, 0], ["Li", "6h", 0.3335, 0, 0.5], ["P", "2c", 0, 0, 0.3302], ["P", "2d", "1/3", "2/3", 0.1654], ["P", "2d", "1/3", "2/3", 0.8239], ["S", "6i", 0.1082, 0.8918, 0.7412], ["S", "6i", 0.2253, 0.7747, 0.2392], ["S", "6i", 0.4416, 0.5584, 0.7534]], "relaxed_in": "r²SCAN", "starting_structure": "a calculated one from the Materials Cloud three-dimensional crystals database, as copied in the data set Massive Atomic Diversity"}, "ground_state": {"method": "r²SCAN", "program": "our DFT code", "energy_above_hull_meV_per_atom": 0, "magnetic_order": "none"}, "notes_on_the_results": {"notes": ["Charges from +2 to −2 were calculated, in a supercell of 72 atoms whose images lie 10.5 Å apart. There, at one mean-value k-point, away from Γ, VASP relaxed eleven defect structures with PBEsol, and then, with r²SCAN, the best at each charge that the defect held. A relaxation stops, often at its first step in the second functional, once it is predicted to gain under 4 meV more in the first or 8 meV in the second, and that gain is counted. One that runs out of steps may have up to 50 meV left. The size correction (after Kumagai and Oba) uses a static permittivity of 9.2 to 11.3 by axis. Of three sites it is on the one that is lowest at a charge of 0, by 0.00 and 0.02 eV in PBEsol. Its other charges were started only there, and on another site its levels may differ.", "Aligned by the mean electrostatic potential, HSE06's valence-band top lies 0.45 eV below r²SCAN's, and its conduction-band bottom 0.19 eV above r²SCAN's, whose gap is 3.08 eV with the supercell's settings. Unless it is said below, a deep level stays put while those edges move, so its depth changes by that edge's shift.", "At a charge of 0, its nearest P (at first 2.03 Å away) moves about 0.15 Å inwards. At a charge of +1, with one unpaired electron and 77% of the atoms' spin on one P and two S, its nearest P (at first 2.03 Å away) moves about 0.15 Å outwards. At a charge of +2, its nearest P (at first 2.03 Å away) moves about 0.65 Å outwards. At a charge of −2, its nearest P (at first 2.03 Å away) moves about 0.1 Å inwards.", "At a charge of +1 the defect can capture an electron from the conduction-band bottom, which frees 3.11 eV. The atoms then move, by 2.4 amu^½ Å in mass-weighted distance, and give 0.94 eV to phonons, so the emission peaks at 2.17 eV. Of that relaxation, 0.19 eV is the correction for the cell's size, mostly for the ions' polarisation beyond it. The motion and its forces are only those within the cell. By the forces that set off that motion, the phonons' mean energy is 46 meV, and so the Huang–Rhys factor is 20. That makes the band 0.49 eV wide at half its height in the cold, and 0.58 eV at 300 K. The two states' parabolas cross 1.3 eV up, which is the classical barrier to capture without light. Any error in HSE06's gap passes into these energies. Stiff modes rule the phonons' mean energy, so the Huang–Rhys factor is a lower bound. The electron is taken from its band's edge, though by this method it first traps itself in this crystal, by 0.68 eV, which would lower the zero-phonon line by as much. In our tests in GaN, this method's emission peaks were 0.15 to 0.9 eV too low.", "That near the valence-band top, and at so high a charge, (+2/+1) may not lie in the gap at all, given the error of the correction for the cell's size.", "At a charge of −2, but for the move of the conduction-band bottom to HSE06's, electrons are bound hardly more deeply than in the perfect crystal, if at all, and may lie on the host. So that charge isn't counted. A separate search, for the crystal's doping limits, found this defect lower, with a formation energy at the valence-band top of 13.30 eV at a charge of −4, though perhaps on another site. So a stable charge or a level may be missing or wrong here. Whether a charge more negative than 0 is stable isn't known, since that turns on an energy that this method can't give.", "These numbers aren't settled, and are only for information. With the Fermi level at the valence-band top, the formation energy came out at 3.84 eV at a charge of −1 and 7.00 eV at −2. Counted from the valence-band top, the runs put the level (0/−2) at 3.22 eV.", "With the Fermi level less than 0.13 eV above the valence-band top its energy is below zero, so it would form until it had pushed the Fermi level back.", "The level (+2/+1) lies inside r²SCAN's own valence band, and would leave the gap if it moved with that edge to HSE06's. HSE06 often makes so wide a gap too narrow, by a few tenths of an eV or, in the widest, by over 2 eV, so levels may lie further from one edge or both than is given, and one just inside the true gap may be missed. The edges' error also passes into the formation energies of charged states, and of those with a shallow or localised carrier.", "The remaining notes are on the crystal's structure and ground state.", "Learned potentials relaxed some other structures of this formula and put them higher, and DFT didn't calculate them, so one may still be lower."]}, "run_times": {"this_property": ["Our DFT code, r²SCAN single point (36 atoms, 18 k-points): 13 s on 4 vCPUs (Intel Xeon).", "Our DFT code, HSE06 single point with band energies (36 atoms, 9 k-points, bands at 2 k-points): 2.0 min on 16 vCPUs (Intel Xeon).", "Our DFT code, r²SCAN single point with band energies (36 atoms, 36 k-points, bands at 4 k-points): 13 s on 16 vCPUs (AMD EPYC).", "Our DFT code, r²SCAN DFPT Γ-point phonons, permittivity and Born charges with their ground state (36 atoms, 18 k-points, further k-points of its own for the field's response): 63 s on 16 vCPUs (Intel Xeon).", "pydefect, finite-size charge corrections, 13 runs: 2 to 4 s each on 4 vCPUs, summing to 33 s.", "Its runs, timed or not, include those on the perfect crystal, and any on an element, but not those behind its hull of competing phases."]}}